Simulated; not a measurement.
{"formula": "CsCl", "space_group": "Pm-3m", "property": "the optical frequencies, with the atoms that move in each", "method": {"name": "lattice dynamics at Γ, starting from the crystal as relaxed in r²SCAN0", "program": "our DFT code", "run_in": "r²SCAN0", "as_run": ["Our DFT code calculated the vibrations at Γ by perturbation theory in r²SCAN0, for the relaxed crystal."], "in_general": "The harmonic frequencies at the zone centre of the primitive cell are calculated in the ground state's own method and magnetic order, for a metal or an insulator. They leave out the longitudinal shift, anharmonicity and the rest of the zone, so they can't show that a crystal is stable. Against 15 or more crystals' measurements, r²SCAN's and HSE06's highest frequency was typically 2 or 3% off, more if soft. Our DFT code gives the force constants, or VASP the forces on displaced atoms, from which our own scripts take them. The scripts impose the crystal's symmetry and the acoustic sum rule, and find the modes."}, "notes": ["Our DFT code calculated the vibrations at Γ by perturbation theory in r²SCAN0, for the relaxed crystal."], "values": {"lowest_optical_vibration_at_Γ_in_cm⁻¹": 96, "highest_vibration_at_Γ_without_the_longitudinal_shift_in_cm⁻¹": 96}, "structure": {"cell": {"a": 4.127}, "sites": [["Cs", "1a", 0, 0, 0], ["Cl", "1b", 0.5, 0.5, 0.5]], "relaxed_in": "r²SCAN0", "starting_structure": "a measured one from the Crystallography Open Database"}, "notes_on_the_results": {"notes": ["Optical vibrations at Γ in cm⁻¹: 96 (×3). Its kinetic energy is 79% Cl and 21% Cs. In a polar crystal these are the transverse frequencies.", "Each element's frequency in cm⁻¹, if one of its atoms moved in every primitive cell, all in step, with the other atoms held, as a root mean square over sites and directions: Cs 44 and Cl 85. The root mean square of all the frequencies at Γ, with the three acoustic ones as zero, is 68 cm⁻¹."]}, "run_times": {"this_calculation": ["Our DFT code, r²SCAN0 DFPT Γ-point phonons with their ground state (2 atoms, 128 k-points): 15 s on 16 vCPUs (Intel Xeon)."]}}